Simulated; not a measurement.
{"series": "Ions by the loss of X from CIX, in the gas", "what_changes": "the ligand X", "about": "These values are gathered from the members' own records, and the series may have further members that aren't given here. A pair of members is compared in the methods that have both. The methods disagree on it if two put it in opposite orders, each by more than any stated margin, and it's otherwise too close to tell if one is within that margin. Signs are counted likewise. A percentage is null where the mean size is within the margin. Agreement between methods doesn't show that they're right.", "quantities": [{"quantity": "the threshold at 0 K of dissociative attachment, with the electron on what is lost, in eV", "methods_and_checks": ["A threshold is the least energy that an electron has to bring for the parts at rest, with no barrier or resonance calculated, and a negative one means that the step gives out energy. Single points in PySCF, in a triple-zeta basis with diffuse functions (quadruple zeta for CCSD(T)), on ωB97X-D3(BJ) structures, with a shared spin–orbit shift and, unless the value is vertical, zero-point energy. A member may never have been made. Each ion has the lowest form that any start reached. Other isomers weren't searched for, and may lie lower. Thresholds of attachment aren't checked against measurements."], "members": [{"member": "e⁻ + CHI → CI + H⁻ (X = H)", "note": "The methods disagree on the spin of CHI: the triplet is lower in PBE0-D3(BJ) and r²SCAN-D4, by up to 0.25 eV. The relaxed CHI is taken as the singlet in every method. In the reference determinant of CCSD(T), CHI is a mixture of spins (⟨S²⟩ is 0.48, against 0.00 for a pure singlet), which makes CCSD(T) less sure.", "ωB97M-V": 2.75, "PBE0-D3(BJ)": 2.76, "r²SCAN-D4": 2.61, "B2GP-PLYP-D3(BJ)": 2.87, "CCSD(T)": 2.69}, {"member": "e⁻ + CFI → CI + F⁻ (X = F)", "ωB97M-V": 1.7, "PBE0-D3(BJ)": 1.68, "r²SCAN-D4": 1.67, "B2GP-PLYP-D3(BJ)": 1.49, "CCSD(T)": 1.52}, {"member": "e⁻ + CClI → CI + Cl⁻ (X = Cl)", "ωB97M-V": -0.13, "PBE0-D3(BJ)": -0.07, "r²SCAN-D4": -0.13, "B2GP-PLYP-D3(BJ)": -0.19, "CCSD(T)": -0.2}, {"member": "e⁻ + CBrI → CI + Br⁻ (X = Br)", "ωB97M-V": -0.55, "PBE0-D3(BJ)": -0.48, "r²SCAN-D4": -0.53, "B2GP-PLYP-D3(BJ)": -0.55, "CCSD(T)": -0.6}, {"member": "e⁻ + CI2 → CI + I⁻ (X = I)", "ωB97M-V": -0.93, "PBE0-D3(BJ)": -0.81, "r²SCAN-D4": -0.86, "B2GP-PLYP-D3(BJ)": -0.83, "CCSD(T)": -0.9}], "agreement": {"margin": 0.05, "all methods": {"on_each_member's_sign": {"agree": 5, "disagree": 0}, "on_each_pair's_order": {"agree": 10, "disagree": 0}}, "PBE0-D3(BJ) against ωB97M-V": {"on_each_member's_sign": {"agree": 5, "disagree": 0}, "on_each_pair's_order": {"agree": 10, "disagree": 0}, "mean_difference": 0.048, "mean_absolute_difference_as_percent_of_the_mean_size": 4.6, "mean_absolute_difference_in_changes_between_members_as_percent_of_their_mean_size": 3.5}, "r²SCAN-D4 against ωB97M-V": {"on_each_member's_sign": {"agree": 5, "disagree": 0}, "on_each_pair's_order": {"agree": 10, "disagree": 0}, "mean_difference": -0.016, "mean_absolute_difference_as_percent_of_the_mean_size": 4.3, "mean_absolute_difference_in_changes_between_members_as_percent_of_their_mean_size": 4.9}, "B2GP-PLYP-D3(BJ) against ωB97M-V": {"on_each_member's_sign": {"agree": 5, "disagree": 0}, "on_each_pair's_order": {"agree": 10, "disagree": 0}, "mean_difference": -0.01, "mean_absolute_difference_as_percent_of_the_mean_size": 8.1, "mean_absolute_difference_in_changes_between_members_as_percent_of_their_mean_size": 8.5}, "CCSD(T) against ωB97M-V": {"on_each_member's_sign": {"agree": 5, "disagree": 0}, "on_each_pair's_order": {"agree": 10, "disagree": 0}, "mean_difference": -0.066, "mean_absolute_difference_as_percent_of_the_mean_size": 6.4, "mean_absolute_difference_in_changes_between_members_as_percent_of_their_mean_size": 4.6}}}, {"quantity": "the threshold at 0 K of dissociative ionisation, in eV", "methods_and_checks": ["A threshold is the least energy that an electron has to bring for the parts at rest, with no barrier or resonance calculated, and a negative one means that the step gives out energy. Single points in PySCF, in a triple-zeta basis with diffuse functions (quadruple zeta for CCSD(T)), on ωB97X-D3(BJ) structures, with a shared spin–orbit shift and, unless the value is vertical, zero-point energy. A member may never have been made. Each ion has the lowest form that any start reached. Other isomers weren't searched for, and may lie lower. The check that follows covers only the members that are marked as within it. On 16 measured thresholds of dissociative ionisation (of halomethanes, three hydrides and three carbonyls), ωB97M-V is off by a mean of 0.25 eV (2.1%), which passes the limit of 3% that was set beforehand, as do its trends."], "members": [{"member": "e⁻ + CHI → CI⁺ + H + 2 e⁻ (X = H)", "note": "It's within the check. The methods disagree on the spin of CHI: the triplet is lower in PBE0-D3(BJ) and r²SCAN-D4, by up to 0.25 eV. The relaxed CHI is taken as the singlet in every method. In the reference determinant of CCSD(T), CHI is a mixture of spins (⟨S²⟩ is 0.48, against 0.00 for a pure singlet), which makes CCSD(T) less sure.", "ωB97M-V": 12.07, "PBE0-D3(BJ)": 12.07, "r²SCAN-D4": 12.01, "B2GP-PLYP-D3(BJ)": 11.84, "CCSD(T)": 11.79}, {"member": "e⁻ + CFI → CI⁺ + F + 2 e⁻ (X = F)", "note": "It's within the check.", "ωB97M-V": 13.59, "PBE0-D3(BJ)": 13.62, "r²SCAN-D4": 13.68, "B2GP-PLYP-D3(BJ)": 13.3, "CCSD(T)": 13.25}, {"member": "e⁻ + CClI → CI⁺ + Cl + 2 e⁻ (X = Cl)", "note": "It's within the check.", "ωB97M-V": 12.01, "PBE0-D3(BJ)": 12.17, "r²SCAN-D4": 12.16, "B2GP-PLYP-D3(BJ)": 11.79, "CCSD(T)": 11.71}, {"member": "e⁻ + CBrI → CI⁺ + Br + 2 e⁻ (X = Br)", "note": "It's within the check.", "ωB97M-V": 11.23, "PBE0-D3(BJ)": 11.51, "r²SCAN-D4": 11.52, "B2GP-PLYP-D3(BJ)": 11.15, "CCSD(T)": 11.05}, {"member": "e⁻ + CI2 → CI⁺ + I + 2 e⁻ (X = I)", "note": "It's within the check.", "ωB97M-V": 10.54, "PBE0-D3(BJ)": 10.88, "r²SCAN-D4": 10.86, "B2GP-PLYP-D3(BJ)": 10.55, "CCSD(T)": 10.42}], "agreement": {"margin": 0.05, "all methods": {"on_each_member's_sign": {"agree": 5, "disagree": 0}, "on_each_pair's_order": {"agree": 9, "disagree": 1}}, "PBE0-D3(BJ) against ωB97M-V": {"on_each_member's_sign": {"agree": 5, "disagree": 0}, "on_each_pair's_order": {"agree": 9, "disagree": 1}, "mean_difference": 0.162, "mean_absolute_difference_as_percent_of_the_mean_size": 1.4, "mean_absolute_difference_in_changes_between_members_as_percent_of_their_mean_size": 13.4}, "r²SCAN-D4 against ωB97M-V": {"on_each_member's_sign": {"agree": 5, "disagree": 0}, "on_each_pair's_order": {"agree": 9, "disagree": 1}, "mean_difference": 0.158, "mean_absolute_difference_as_percent_of_the_mean_size": 1.5, "mean_absolute_difference_in_changes_between_members_as_percent_of_their_mean_size": 13.8}, "B2GP-PLYP-D3(BJ) against ωB97M-V": {"on_each_member's_sign": {"agree": 5, "disagree": 0}, "on_each_pair's_order": {"agree": 9, "disagree": 0, "too_close_to_tell": 1}, "mean_difference": -0.162, "mean_absolute_difference_as_percent_of_the_mean_size": 1.4, "mean_absolute_difference_in_changes_between_members_as_percent_of_their_mean_size": 10.8}, "CCSD(T) against ωB97M-V": {"on_each_member's_sign": {"agree": 5, "disagree": 0}, "on_each_pair's_order": {"agree": 10, "disagree": 0}, "mean_difference": -0.244, "mean_absolute_difference_as_percent_of_the_mean_size": 2.1, "mean_absolute_difference_in_changes_between_members_as_percent_of_their_mean_size": 8.1}}}, {"quantity": "the threshold at 0 K of dissociative attachment, with the electron on what remains, in eV", "methods_and_checks": ["A threshold is the least energy that an electron has to bring for the parts at rest, with no barrier or resonance calculated, and a negative one means that the step gives out energy. Single points in PySCF, in a triple-zeta basis with diffuse functions (quadruple zeta for CCSD(T)), on ωB97X-D3(BJ) structures, with a shared spin–orbit shift and, unless the value is vertical, zero-point energy. A member may never have been made. Each ion has the lowest form that any start reached. Other isomers weren't searched for, and may lie lower. Thresholds of attachment aren't checked against measurements."], "members": [{"member": "e⁻ + CHI → CI⁻ + H (X = H)", "note": "The methods disagree on the spin of CHI: the triplet is lower in PBE0-D3(BJ) and r²SCAN-D4, by up to 0.25 eV. The relaxed CHI is taken as the singlet in every method. In the reference determinant of CCSD(T), CHI is a mixture of spins (⟨S²⟩ is 0.48, against 0.00 for a pure singlet), which makes CCSD(T) less sure.", "ωB97M-V": 1.76, "PBE0-D3(BJ)": 1.54, "r²SCAN-D4": 1.42, "B2GP-PLYP-D3(BJ)": 1.66, "CCSD(T)": 1.72}, {"member": "e⁻ + CFI → CI⁻ + F (X = F)", "ωB97M-V": 3.28, "PBE0-D3(BJ)": 3.09, "r²SCAN-D4": 3.09, "B2GP-PLYP-D3(BJ)": 3.12, "CCSD(T)": 3.17}, {"member": "e⁻ + CClI → CI⁻ + Cl (X = Cl)", "ωB97M-V": 1.7, "PBE0-D3(BJ)": 1.64, "r²SCAN-D4": 1.57, "B2GP-PLYP-D3(BJ)": 1.61, "CCSD(T)": 1.63}, {"member": "e⁻ + CBrI → CI⁻ + Br (X = Br)", "ωB97M-V": 0.92, "PBE0-D3(BJ)": 0.98, "r²SCAN-D4": 0.93, "B2GP-PLYP-D3(BJ)": 0.96, "CCSD(T)": 0.97}, {"member": "e⁻ + CI2 → CI⁻ + I (X = I)", "ωB97M-V": 0.24, "PBE0-D3(BJ)": 0.35, "r²SCAN-D4": 0.27, "B2GP-PLYP-D3(BJ)": 0.37, "CCSD(T)": 0.35}], "agreement": {"margin": 0.05, "all methods": {"on_each_member's_sign": {"agree": 5, "disagree": 0}, "on_each_pair's_order": {"agree": 9, "disagree": 1}}, "PBE0-D3(BJ) against ωB97M-V": {"on_each_member's_sign": {"agree": 5, "disagree": 0}, "on_each_pair's_order": {"agree": 9, "disagree": 1}, "mean_difference": -0.06, "mean_absolute_difference_as_percent_of_the_mean_size": 8.1, "mean_absolute_difference_in_changes_between_members_as_percent_of_their_mean_size": 13.2}, "r²SCAN-D4 against ωB97M-V": {"on_each_member's_sign": {"agree": 5, "disagree": 0}, "on_each_pair's_order": {"agree": 9, "disagree": 1}, "mean_difference": -0.124, "mean_absolute_difference_as_percent_of_the_mean_size": 8.9, "mean_absolute_difference_in_changes_between_members_as_percent_of_their_mean_size": 13.6}, "B2GP-PLYP-D3(BJ) against ωB97M-V": {"on_each_member's_sign": {"agree": 5, "disagree": 0}, "on_each_pair's_order": {"agree": 9, "disagree": 0, "too_close_to_tell": 1}, "mean_difference": -0.036, "mean_absolute_difference_as_percent_of_the_mean_size": 6.6, "mean_absolute_difference_in_changes_between_members_as_percent_of_their_mean_size": 10.4}, "CCSD(T) against ωB97M-V": {"on_each_member's_sign": {"agree": 5, "disagree": 0}, "on_each_pair's_order": {"agree": 10, "disagree": 0}, "mean_difference": -0.012, "mean_absolute_difference_as_percent_of_the_mean_size": 4.8, "mean_absolute_difference_in_changes_between_members_as_percent_of_their_mean_size": 8.1}}}]}